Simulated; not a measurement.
{"formula": "Ca2Ni4PdAs3", "space_group": "P-4m2", "property": "optical response and colour of a metal", "method": {"name": "r²SCAN", "program": "dft", "known_error": "In our tests on 21 metals, its reflectance near 633 nm missed the measured one by 4 percentage points in the median, but by 19 to 28 in copper, TiN and AuAl₂, and in an earlier test by 38 in VN."}, "notes": ["The spectrum is that of independent particles, without local fields or spin–orbit coupling. The free electrons' damping isn't calculated, but taken as 0.1 eV. The transitions between bands are smeared by 0.1 eV, and their lifetimes, which would smooth peaks and dips, are left out.", "A reflectance is a flat surface's at normal incidence, and the colour is that of its mirror reflection in daylight. They and ε are means over polarisations. The film is free-standing and has that mean ε, and the sunlight is AM1.5G. The sphere is far smaller than the wavelength, and a value for a range is a mean over photon energy.", "The lowest plasmon is taken as the first energy at which ε₁ rises through zero with an ε₂ under 2, or under 5 if that zero is sharp. The strongest peak of energy loss can lie far higher. Over 8 eV ε₁ often grazes zero, so the plasmon can be many eV wide, and another zero could have counted. Its energy hasn't been tested against measurement."], "structure": {"cell": {"a": 4.057, "c": 9.765}, "sites": [["Ca", "2g", 0, 0.5, 0.2505], ["Ni", "1a", 0, 0, 0], ["Ni", "1b", 0.5, 0.5, 0], ["Ni", "2g", 0, 0.5, 0.6383], ["Pd", "1c", 0.5, 0.5, 0.5], ["As", "1d", 0, 0, 0.5], ["As", "2g", 0, 0.5, 0.8715]], "relaxed_in": "r²SCAN", "starting_structure": "a calculated one from the Alexandria database"}, "values": {"unscreened_plasma_energy_of_free_electrons_eV": 3.93, "least_unscreened_plasma_energy_over_polarisations_eV": 2.9, "polarisation_of_plasmon_and_onset": "across c", "lowest_plasmon_eV": 15.38, "interband_onset_eV": null, "reflectance_percent": {"450 nm": 48, "550 nm": 52, "633 nm": 56, "650 nm": 56}, "permittivity_at_633_nm": {"ε1": -3.5, "ε2": 15}, "interband_ε2": {"0.5 eV": 50, "0.75 eV": 23, "1 eV": 20, "1.25 eV": 21, "1.5 eV": 20, "2 eV": 15, "3 eV": 7.5, "5 eV": 6.8}, "plasmonic_quality_−ε1/ε2_at_633_nm": 0.23, "colour_CIELAB": {"L*": 78, "a*": 2, "b*": 5, "C*": 6}, "sunlight_absorbed_by_an_opaque_piece_percent": 43, "daylight_through_a_10_nm_film_percent": 35, "width_of_hyperbolic_range_eV": 0.0, "absorption_of_a_small_sphere_in_water_um2_per_um3": {"400 to 700 nm": 25, "700 to 1350 nm": 7.3}, "mean_interband_ε2_from_800_to_2500_nm": 24}, "ground_state": {"method": "r²SCAN", "program": "dft", "energy_above_hull_meV_per_atom": 61, "magnetic_order": "none"}, "notes_on_the_results": {"notes": ["The free electrons' plasma energy is 3.93 eV (4.3 across c and 2.9 along c). The plasmon is given for light polarised across c, where the crystal conducts best. That polarisation's ε₁ first rises through zero at 1.32 eV, but with an ε₂ of 15 that is too damped to count as a plasmon. The lowest zero that is sharp, or has little loss, is the plasmon at 15.38 eV.", "Up to 8 eV, the mean ε₂ of the transitions between bands has local peaks of 7.2 at 4.4 eV and 8.6 at 7.2 eV. For light polarised across c, the ε₂ of the transitions between bands is already over 1 at 0.3 eV, the lowest energy that is looked at, so no onset is given. A clear window, in which it stays under 1 just above the plasmon, is looked for only where the plasmon lies under 5 eV.", "At 633 nm, by axis, ε is 0.24 + 16i across c and −11 + 13i along c. Depending on the polarisation, it reflects 50% across c and 67% along c, a contrast of 17 points.", "Between 0.5 and 5 eV, a small sphere of it in water absorbs with its most prominent peak at 3.20 eV, where its cross-section for each volume is 45 μm² per μm³ and ε is −2.1 + 6.5i for the polarisation that absorbs most. The sphere's plasmon needs ε₁ near −3.5 and a small ε₂.", "From 1.32 eV to 1.97 eV, ε₁ is negative for one polarisation and positive for another, and that is the widest of several such stretches. But to count as hyperbolic it has to be larger in size than ε₂ in both, and no such range is 0.05 eV wide. Within that stretch it comes nearest at 1.44 eV, where ε is 2.0 + 16i across c and −12 + 29i along c."]}, "run_times": {"this_property": ["r²SCAN single point with independent-particle optics (10 atoms, 384 k-points, 192-point k-mesh for the optics, 165 bands, k·p interpolation between the k-points): 2.3 min on 4 vCPUs (AMD EPYC)."]}}